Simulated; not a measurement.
{"formula": "In3AlO6", "space_group": "R-3", "property": "infrared spectrum", "method": {"name": "r²SCAN, from the harmonic vibrations at Γ and the Born charges", "program": "dft", "known_error": "In our tests of r²SCAN on 200 measured infrared and Raman lines of 41 crystals, half of the frequencies were within 1.6% and nine in ten within 7%, soft ones worst, but no intensity was compared with a measurement."}, "notes": ["By symmetry, the optical modes are 9Ag + 9Eg, seen in Raman spectra alone; and 10Au + 10Eu, seen in infrared spectra alone.", "The lines are at their harmonic, transverse frequencies. Stability away from Γ wasn't calculated. Only some are described one by one, mostly the strongest. Intensities are areas, averaged over directions and for a mole of the formula as it's written. A relative one has the largest as 100, and is null where symmetry forbids the line. Brackets give the direction of the field that is absorbed. Only the main shares of the kinetic energy are given. A line with no motion named may still stretch bonds.", "The remaining notes are on the crystal's structure and ground state.", "The gap of an oxide of Zn, Cd, In or tetravalent Sn in r²SCAN is often half the real one."], "values": {"infrared_active_lines": 20, "strongest_line_cm-1": 445, "its_intensity_km_per_mol": 2043, "total_intensity_km_per_mol": 7021, "highest_polar_longitudinal_frequency_cm-1": 685, "lines": [{"frequency_cm-1": 114, "symmetry": "Eu (⊥ c)", "relative_intensity": 0, "raman_active": false, "kinetic_energy": "In 88%"}, {"frequency_cm-1": 294, "symmetry": "Eu (⊥ c)", "relative_intensity": 51, "raman_active": false, "kinetic_energy": "O 62%, In 20%, Al 18%"}, {"frequency_cm-1": 302, "symmetry": "Au (∥ c)", "relative_intensity": 19, "raman_active": false, "kinetic_energy": "Al 43%, O 33%, In 24%"}, {"frequency_cm-1": 338, "symmetry": "Eu (⊥ c)", "relative_intensity": 23, "raman_active": false, "kinetic_energy": "Al 45%, O 40%, In 16%"}, {"frequency_cm-1": 360, "symmetry": "Eu (⊥ c)", "relative_intensity": 10, "raman_active": false, "kinetic_energy": "O 86%"}, {"frequency_cm-1": 414, "symmetry": "Eu (⊥ c)", "relative_intensity": 12, "raman_active": false, "kinetic_energy": "O 86%"}, {"frequency_cm-1": 445, "symmetry": "Eu (⊥ c)", "relative_intensity": 100, "raman_active": false, "kinetic_energy": "Al 65%, O 32%", "motion": "stretches Al–O"}, {"frequency_cm-1": 474, "symmetry": "Au (∥ c)", "relative_intensity": 59, "raman_active": false, "kinetic_energy": "O 61%, Al 35%", "motion": "stretches Al–O"}, {"frequency_cm-1": 496, "symmetry": "Eu (⊥ c)", "relative_intensity": 30, "raman_active": false, "kinetic_energy": "O 66%, Al 33%", "motion": "stretches Al–O"}, {"frequency_cm-1": 689, "symmetry": "Ag", "relative_intensity": null, "raman_active": true, "kinetic_energy": "O 99%", "motion": "stretches Al–O"}], "all_absorbing_lines_cm-1": [114, 120, 167, 186, 294, 302, 316, 338, 360, 367, 414, 417, 445, 448, 474, 496, 538, 564, 627, 642], "their_relative_intensities": [0, 0, 1, 1, 51, 19, 8, 23, 10, 0, 12, 8, 100, 8, 59, 30, 3, 3, 5, 4]}, "structure": {"cell": {"a": 8.849, "c": 10.463}, "sites": [["In", "18f", 0.0422, 0.2669, 0.2066], ["Al", "3a", 0, 0, 0], ["Al", "3b", 0, 0, 0.5], ["O", "18f", 0.0247, 0.1979, 0.4031], ["O", "18f", 0.0266, 0.1829, 0.8878]], "relaxed_in": "r²SCAN", "starting_structure": "a calculated one from the Alexandria database"}, "ground_state": {"method": "r²SCAN", "program": "dft", "energy_above_hull_meV_per_atom": 25, "magnetic_order": "none"}, "notes_on_the_results": {"notes": ["The Born charges, as means over directions and each element's atoms, are 3.26 for In, 3.11 for Al and −2.15 for O."]}, "run_times": {"this_property": ["r²SCAN DFPT Γ-point phonons, permittivity and Born charges with their ground state (20 atoms, 81 k-points, 200-point k-mesh for the field's response in a reduced basis): 13 min on 16 vCPUs (Intel Xeon)."]}}